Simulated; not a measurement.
{"formula": "Re4Si7", "space_group": "Cm", "property": "formation and cohesive energy", "units": {"formation energy": "eV per atom", "cohesive energy": "eV per atom"}, "notes": ["These energies are for 0 K, without zero-point motion, and without spin–orbit coupling unless their method names it.", "The starting structure is a calculated one from the Materials Project, with 22 atoms in the primitive cell.", "The semiconductor called ReSi₂ lacks an eighth of that Si. This is Re₄Si₇, with those vacancies ordered.", "A method without structure_from relaxed the crystal itself. Its time sums all of its runs on this crystal, with any search of magnetic orders. A method with structure_from starts from that ground state, whose runs its time leaves out, and so does one with relaxed_again_from, which then relaxes the crystal by its own method. Runs on elements and free atoms, which many crystals share, are mostly left out too. Machines differ, so like runs' times can differ severalfold. K-points are counted before symmetry."], "calculated": {"the local density approximation": [{"method": "LDA", "program": "our DFT code", "notes": ["Its PAW files were made for PBE, and in tests two programs' LDA formation energies typically differed by 0.01 eV per atom, and by 0.02 in oxides."], "values": {"formation energy": -0.486}, "vCPU_hours": 0.91, "longest_run": "Our DFT code, LDA single point with band energies (22 atoms, 225 k-points, bands at 301 k-points): 47 s on 16 vCPUs (Intel Xeon)"}], "GGAs": [{"method": "BLYP", "program": "our DFT code", "values": {"formation energy": -0.137}, "vCPU_hours": 0.71, "longest_run": "Our DFT code, BLYP relaxation (22 atoms, 144 k-points, 8 steps): 35 s on 16 vCPUs (Intel Xeon)", "notes_on_the_results": {"notes": ["Its relaxed structure has space group C2/m."]}}, {"method": "PBE", "program": "VASP 6.6.1", "values": {"formation energy": -0.408}}, {"method": "PBE", "program": "our DFT code", "values": {"formation energy": -0.407}, "vCPU_hours": 0.82, "longest_run": "Our DFT code, PBE single point (22 atoms, 400 k-points): 40 s on 16 vCPUs (Intel Xeon)"}, {"method": "PBEsol", "program": "our DFT code", "values": {"formation energy": -0.492}, "vCPU_hours": 0.96, "longest_run": "Our DFT code, PBEsol single point with band energies (22 atoms, 225 k-points, bands at 301 k-points): 79 s on 16 vCPUs (AMD EPYC)"}, {"method": "revPBE", "program": "our DFT code", "values": {"formation energy": -0.388}, "vCPU_hours": 0.84, "longest_run": "Our DFT code, revPBE single point with band energies (22 atoms, 225 k-points, bands at 230 k-points): 45 s on 16 vCPUs (Intel Xeon)"}, {"method": "RPBE", "program": "our DFT code", "values": {"formation energy": -0.38}, "vCPU_hours": 0.93, "longest_run": "Our DFT code, RPBE relaxation (22 atoms, 144 k-points, 7 steps): 81 s on 16 vCPUs (Intel Xeon)"}], "GGAs with dispersion forces": [{"method": "BEEF-vdW", "program": "VASP 6.6.1", "values": {"formation energy": -0.384}}, {"method": "optB86b-vdW", "program": "VASP 6.6.1", "values": {"formation energy": -0.384}}, {"method": "optB88-vdW", "program": "VASP 6.6.1", "values": {"formation energy": -0.284}}, {"method": "PBE+D3", "program": "our DFT code", "values": {"formation energy": -0.512}, "vCPU_hours": 0.82, "longest_run": "Our DFT code, PBE+D3 single point with band energies (22 atoms, 225 k-points, bands at 301 k-points): 35 s on 16 vCPUs (AMD EPYC)"}, {"method": "rev-vdW-DF2", "program": "VASP 6.6.1", "values": {"formation energy": -0.382}}, {"method": "revPBE+D3", "program": "our DFT code", "values": {"formation energy": -0.598}, "vCPU_hours": 0.94, "longest_run": "Our DFT code, revPBE+D3 single point with band energies (22 atoms, 225 k-points, bands at 301 k-points): 49 s on 16 vCPUs (Intel Xeon)"}, {"method": "rVV10", "program": "VASP 6.6.1", "values": {"formation energy": -0.268}}, {"method": "vdW-DF-cx", "program": "VASP 6.6.1", "values": {"formation energy": -0.435}}, {"method": "vdW-DF2", "program": "VASP 6.6.1", "values": {"formation energy": -0.045}, "notes_on_the_results": {"notes": ["Its relaxed structure has space group C2/m."]}}, {"method": "vdW-DF3-opt2", "program": "VASP 6.6.1", "values": {"formation energy": -0.39}}], "meta-GGAs": [{"method": "MS2", "program": "VASP 6.6.1", "values": {"formation energy": -0.268}}, {"method": "revTPSS", "program": "VASP 6.6.1", "notes": ["In our tests this functional took one or more elements, which it isn't run on, to energies that seem too low by over 0.1 eV per atom. A compound could do the same."], "values": {"formation energy": -0.524}}, {"method": "r²SCAN", "program": "our DFT code", "values": {"formation energy": -0.421, "cohesive energy": 6.13}, "vCPU_hours": 1.4, "longest_run": "Our DFT code, r²SCAN single point with band energies (22 atoms, 225 k-points, bands at 301 k-points): 60 s on 16 vCPUs (AMD EPYC)"}, {"method": "r²SCAN", "program": "VASP 6.6.1", "values": {"formation energy": -0.414, "cohesive energy": 6.07}, "notes_on_the_results": {"notes": ["With this program's PAW files, the cohesive energies of rhenium and some actinides lie 0.1 eV per atom or more from another program's."]}}, {"method": "r²SCAN+D3", "program": "our DFT code", "values": {"formation energy": -0.471}, "vCPU_hours": 1.8, "longest_run": "Our DFT code, r²SCAN+D3 single point (22 atoms, 400 k-points): 2.1 min on 16 vCPUs (Intel Xeon)"}, {"method": "r²SCAN+D4", "program": "our DFT code", "values": {"formation energy": -0.454}, "vCPU_hours": 1.6, "longest_run": "Our DFT code, r²SCAN+D4 single point with band energies (22 atoms, 225 k-points, bands at 301 k-points): 1.8 min on 16 vCPUs (Intel Xeon)"}, {"method": "r²SCAN+rVV10", "program": "our DFT code", "values": {"formation energy": -0.43, "cohesive energy": 6.4}, "vCPU_hours": 1.7, "longest_run": "Our DFT code, r²SCAN+rVV10 single point (22 atoms, 144 k-points, spin-polarised, light settings): 68 s on 16 vCPUs (Intel Xeon)"}, {"method": "r²SCAN+rVV10, corrected for spin–orbit coupling", "program": "our DFT code", "structure_from": "r²SCAN+rVV10", "spin_orbit_shift_from": {"formation energy": "r²SCAN+rVV10+SOC in our DFT code"}, "values": {"formation energy": -0.395}, "vCPU_hours": 0.8, "longest_run": "Our DFT code, r²SCAN+rVV10+SOC single point with density of states (22 atoms, 80 k-points, 640-point k-mesh for the density of states): 2.2 min on 16 vCPUs (Intel Xeon)"}, {"method": "r²SCAN, corrected for spin–orbit coupling", "program": "our DFT code", "structure_from": "r²SCAN", "spin_orbit_shift_from": {"formation energy": "r²SCAN+SOC in our DFT code"}, "values": {"formation energy": -0.386}, "vCPU_hours": 0.79, "longest_run": "Our DFT code, r²SCAN+SOC single point with density of states (22 atoms, 80 k-points, 640-point k-mesh for the density of states): 2.5 min on 16 vCPUs (AMD EPYC)"}], "hybrid functionals": [{"method": "B3LYP", "program": "our DFT code", "values": {"formation energy": -0.279}, "vCPU_hours": 7.0, "longest_run": "Our DFT code, B3LYP single point (22 atoms, 45 k-points, spin-polarised): 7.5 min on 16 vCPUs (Intel Xeon)", "notes_on_the_results": {"notes": ["Its relaxed structure has space group C2/m."]}}, {"method": "HSE06", "program": "our DFT code", "values": {"formation energy": -0.531}, "vCPU_hours": 6.9, "longest_run": "Our DFT code, HSE06 single point (22 atoms, 45 k-points, spin-polarised): 6.2 min on 16 vCPUs (AMD EPYC)"}, {"method": "HSE06+D3", "program": "our DFT code", "values": {"formation energy": -0.652}, "vCPU_hours": 6.0, "longest_run": "Our DFT code, HSE06+D3 single point (22 atoms, 45 k-points, spin-polarised): 8.1 min on 16 vCPUs (AMD EPYC)"}, {"method": "HSEsol", "program": "our DFT code", "values": {"formation energy": -0.579}, "vCPU_hours": 51, "longest_run": "Our DFT code, HSEsol relaxation (22 atoms, 45 k-points, 7 steps): 2.2 h on 16 vCPUs (AMD EPYC)"}, {"method": "PBE0", "program": "our DFT code", "values": {"formation energy": -0.558}, "vCPU_hours": 9.7, "longest_run": "Our DFT code, PBE0 single point (22 atoms, 45 k-points, spin-polarised): 20 min on 16 vCPUs (Intel Xeon)"}, {"method": "r²SCAN0", "program": "our DFT code", "values": {"formation energy": -0.596}, "vCPU_hours": 7.9, "longest_run": "Our DFT code, r²SCAN0 relaxation (22 atoms, 45 k-points, 6 steps): 9.0 min on 16 vCPUs (Intel Xeon)"}, {"method": "r²SCANh", "program": "our DFT code", "values": {"formation energy": -0.49}, "vCPU_hours": 6.2, "longest_run": "Our DFT code, r²SCANh single point (22 atoms, 45 k-points, spin-polarised): 7.1 min on 16 vCPUs (AMD EPYC)"}, {"method": "HSE06, corrected for spin–orbit coupling", "program": "our DFT code", "structure_from": "HSE06", "spin_orbit_shift_from": {"formation energy": "r²SCAN+SOC in our DFT code"}, "values": {"formation energy": -0.496}, "vCPU_hours": 5.9, "longest_run": "Our DFT code, r²SCAN+SOC single point with density of states (22 atoms, 80 k-points, 640-point k-mesh for the density of states): 5.0 min on 16 vCPUs (AMD EPYC)"}]}, "without_a_value": [{"methods": ["HSE06 in VASP"], "why": "Our set-up doesn't run it."}, {"methods": ["AM05 in VASP"], "why": "Our set-up doesn't run it."}, {"methods": ["LAK in VASP"], "why": "Our set-up doesn't run it."}, {"methods": ["PBEsol in VASP"], "why": "Our set-up doesn't run it."}, {"methods": ["r²SCAN in ABINIT"], "why": "It gave no result. Our own script stopped ABINIT's run of band energies, because its log had been silent for 30 minutes. But ABINIT logs only the first k-point of such a run, so it was probably still working. That is listed as an error, though the stop was ours."}, {"methods": ["SCAN in VASP"], "why": "Our set-up doesn't run it."}, {"methods": ["r²SCAN-L in VASP"], "why": "Our set-up doesn't run it."}, {"methods": ["OFR2 in VASP"], "why": "Our set-up doesn't run it."}]}